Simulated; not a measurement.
{"formula": "NbCuAuZn", "space_group": "P4mm", "property": "optical response and colour of a metal", "method": {"name": "r²SCAN", "program": "dft", "known_error": "In our tests on 21 metals, its reflectance near 633 nm missed the measured one by 4 percentage points in the median, but by 19 to 28 in copper, TiN and AuAl₂, and in an earlier test by 38 in VN."}, "notes": ["The spectrum is that of independent particles, without local fields or spin–orbit coupling. The free electrons' damping isn't calculated, but taken as 0.1 eV. The transitions between bands are smeared by 0.1 eV, and their lifetimes, which would smooth peaks and dips, are left out.", "A reflectance is a flat surface's at normal incidence, and the colour is that of its mirror reflection in daylight. They and ε are means over polarisations. The film is free-standing and has that mean ε, and the sunlight is AM1.5G. The sphere is far smaller than the wavelength, and a value for a range is a mean over photon energy. The dip is the lowest clear local minimum from 390 to 750 nm, and its place is only rough.", "r²SCAN puts the filled d bands of Cu and Au too high, so any transitions from them begin too low, in a true metal by some tenths of an eV.", "The lowest plasmon is taken as the first energy at which ε₁ rises through zero with an ε₂ under 2, or under 5 if that zero is sharp. The strongest peak of energy loss can lie far higher. Over 8 eV ε₁ often grazes zero, so the plasmon can be many eV wide, and another zero could have counted. Its energy hasn't been tested against measurement."], "structure": {"cell": {"a": 2.862, "c": 7.344}, "sites": [["Nb", "1a", 0, 0, 0], ["Cu", "1b", 0.5, 0.5, 0.249], ["Au", "1b", 0.5, 0.5, 0.7097], ["Zn", "1a", 0, 0, 0.451]], "relaxed_in": "r²SCAN", "starting_structure": "a calculated one from the Alexandria database"}, "values": {"unscreened_plasma_energy_of_free_electrons_eV": 6.44, "least_unscreened_plasma_energy_over_polarisations_eV": 4.64, "polarisation_of_plasmon_and_onset": "across c", "lowest_plasmon_eV": 13.01, "interband_onset_eV": null, "reflectance_percent": {"450 nm": 46, "550 nm": 52, "633 nm": 53, "650 nm": 56}, "permittivity_at_633_nm": {"ε1": -3.5, "ε2": 13}, "dip_in_reflectance": {"wavelength_nm": 440, "reflectance_percent": 46}, "interband_ε2": {"0.5 eV": 60, "0.75 eV": 41, "1 eV": 46, "1.25 eV": 25, "1.5 eV": 15, "2 eV": 13, "3 eV": 16, "5 eV": 10}, "plasmonic_quality_−ε1/ε2_at_633_nm": 0.28, "colour_CIELAB": {"L*": 77, "a*": 0, "b*": 4, "C*": 4}, "sunlight_absorbed_by_an_opaque_piece_percent": 35, "daylight_through_a_10_nm_film_percent": 31, "width_of_hyperbolic_range_eV": 0.0, "absorption_of_a_small_sphere_in_water_um2_per_um3": {"400 to 700 nm": 18, "700 to 1350 nm": 4.3}, "mean_interband_ε2_from_800_to_2500_nm": 36}, "ground_state": {"method": "r²SCAN", "program": "dft", "energy_above_hull_meV_per_atom": 67, "magnetic_order": "none"}, "notes_on_the_results": {"notes": ["The free electrons' plasma energy is 6.44 eV (7.2 across c and 4.6 along c). The plasmon is given for light polarised across c, where the crystal conducts best. That polarisation's ε₁ first rises through zero at 2.78 eV, but with an ε₂ of 12 that is too damped to count as a plasmon. The lowest zero that is sharp, or has little loss, is the plasmon at 13.01 eV.", "Up to 8 eV, the mean ε₂ of the transitions between bands has a local peak of 16 at 3.0 eV. For light polarised across c, the ε₂ of the transitions between bands is already over 1 at 0.3 eV, the lowest energy that is looked at, so no onset is given. A clear window, in which it stays under 1 just above the plasmon, is looked for only where the plasmon lies under 5 eV.", "At 633 nm, depending on the polarisation, it reflects 55% across c and 49% along c, a contrast of 6 points.", "The absorption of a small sphere of it in water has no strong, clear peak between 0.5 and 5 eV, but rises to 53 μm² per μm³ by 5 eV. The sphere's plasmon needs ε₁ near −3.5 and a small ε₂.", "From 2.04 eV to 2.78 eV, ε₁ is negative for one polarisation and positive for another, and that is the widest of several such stretches. But to count as hyperbolic it has to be larger in size than ε₂ in both, and no such range is 0.05 eV wide. Within that stretch it comes nearest at 2.37 eV, where ε is −4.0 + 13i across c and 4.2 + 13i along c."]}, "run_times": {"this_property": ["r²SCAN single point with independent-particle optics (4 atoms, 968 k-points, 484-point k-mesh for the optics, 58 bands, k·p interpolation between the k-points): 32 s on 4 vCPUs (AMD EPYC)."]}}